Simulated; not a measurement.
{"series": "Co(CH3N(CH3)CH2CHN(CH3)CH3)*, on the clean faces of conductors", "what_changes": "the face", "about": "These values are gathered from the members' own records, and the series may have further members that aren't given here. A pair of members is compared in the methods that have both. The methods disagree on it if two put it in opposite orders, each by more than any stated margin, and it's otherwise too close to tell if one is within that margin. Signs are counted likewise. A percentage is null where the mean size is within the margin. Agreement between methods doesn't show that they're right.", "quantities": [{"quantity": "the energy of Co(solid) + 6 CH4(g) + 2 NH3(g) → Co(CH3N(CH3)CH2CHN(CH3)CH3)* + 7.5 H2(g), in eV", "methods_and_checks": ["Plane-wave PAW DFT. rev-vdW-DF2 made the structures and vibrations, from starts that learned potentials proposed, and r²SCAN+rVV10, optB88-vdW and RPBE are single points on those structures. optB88-vdW is close kin to rev-vdW-DF2, so their agreement shows little, and RPBE has no dispersion, so it binds large fragments too weakly. A star marks what is adsorbed. Each fragment is alone in its cell on a clean face, where a film that grows is crowded and rough. Energies are electronic, with no zero-point energy unless they say so. Against 9 binding energies of H, O and small molecules on Ru, Rh and Ir, derived from measurements, the mean absolute error was 0.33 eV (29% of the mean size) in rev-vdW-DF2, 0.49 (43%) in r²SCAN+rVV10, 0.33 (29%) in optB88-vdW and 0.29 (25%) in RPBE. In rev-vdW-DF2, all of them were too strong. RPBE's error is mostly that of NH₃ and two alkanes, which it binds too weakly or not at all. In rev-vdW-DF2, 7 differences between them of over 0.2 eV (0.61 on average) were 25% off, and 100% had the right sign. So rev-vdW-DF2 missed our pass mark (0.2 eV and 25%, with differences under 50% off and 85% right in sign). Trends between faces are barely tested. No measured case had a halogen, a precursor or a large ligand, or was on Mo or a compound. In all 26 whole reactions that were checked against tabulated enthalpies (of metal halides, carbonyls and RuO₄), all four methods put the way from the gaseous precursor to the film too far uphill, by a mean 1.6 to 1.9 eV a molecule (47% to 57% of the mean size). Their spread doesn't show this error, and how it's shared among the steps is unknown."], "members": [{"member": "Co(0001)", "rev-vdW-DF2": 5.46, "r²SCAN+rVV10": 5.95, "optB88-vdW": 5.3, "RPBE": 8.71}, {"member": "CoAl(110)", "note": "It has a moment, but r²SCAN+rVV10 would make the whole slab a magnet. So that method ran without spin, and its energy includes rev-vdW-DF2's change with spin, of -0.09 eV. The solid metal has r²SCAN+rVV10's own change with spin, which is larger than rev-vdW-DF2's. So no energy against it is given in that method where the surface takes rev-vdW-DF2's.", "rev-vdW-DF2": 5.37, "optB88-vdW": 5.19, "RPBE": 7.99}, {"member": "CoSi₂(110)", "rev-vdW-DF2": 3.55, "r²SCAN+rVV10": 4.13, "optB88-vdW": 3.56, "RPBE": 6.69}, {"member": "CoSi₂(111)", "rev-vdW-DF2": 3.98, "r²SCAN+rVV10": 4.71, "optB88-vdW": 3.96, "RPBE": 6.83}], "agreement": {"margin": 0.05, "all methods but RPBE": {"on_each_member's_sign": {"agree": 4, "disagree": 0}, "on_each_pair's_order": {"agree": 6, "disagree": 0}}, "all methods": {"on_each_member's_sign": {"agree": 4, "disagree": 0}, "on_each_pair's_order": {"agree": 6, "disagree": 0}}, "optB88-vdW against rev-vdW-DF2": {"on_each_member's_sign": {"agree": 4, "disagree": 0}, "on_each_pair's_order": {"agree": 6, "disagree": 0}, "mean_difference": -0.0875, "mean_absolute_difference_as_percent_of_the_mean_size": 2.0, "mean_absolute_difference_in_changes_between_members_as_percent_of_their_mean_size": 10.0}, "r²SCAN+rVV10 against rev-vdW-DF2": {"on_each_member's_sign": {"agree": 3, "disagree": 0}, "on_each_pair's_order": {"agree": 3, "disagree": 0}, "mean_difference": 0.6, "mean_absolute_difference_as_percent_of_the_mean_size": 13.9, "mean_absolute_difference_in_changes_between_members_as_percent_of_their_mean_size": 12.6}, "RPBE against rev-vdW-DF2": {"on_each_member's_sign": {"agree": 4, "disagree": 0}, "on_each_pair's_order": {"agree": 6, "disagree": 0}, "mean_difference": 2.97, "mean_absolute_difference_as_percent_of_the_mean_size": 64.6, "mean_absolute_difference_in_changes_between_members_as_percent_of_their_mean_size": 30.6}}}]}